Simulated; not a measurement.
{"formula": "Rh4IrPt3", "space_group": "C2/m", "property": "electric field gradients and quadrupole couplings", "method": {"name": "r²SCAN", "program": "dft", "known_error": "These runs use's own PAW data, which differ from the ground state's."}, "notes": ["The gradients are for atoms at rest. Vzz is the tensor's principal value of largest size. A coupling is the size of eQVzz/h, for the isotope's tabulated quadrupole moment Q (Stone, IAEA, INDC(NDS)-0833, 2021). A site's number counts its element's sites in the structure's order.", "Spin–orbit coupling is left out, which can move the gradients at and beside Ir and Pt. In our tests it moved some heavy elements' by next to nothing, and Bi's in Bi₂Se₃ by over half."], "caution": "Some of these results are doubtful; see the notes after them.", "structure": {"cell": {"a": 8.628, "b": 3.852, "c": 7.725, "beta": 116.6}, "sites": [["Rh", "4i", 0.2501, 0, 0.3728], ["Rh", "4i", 0.25, 0, 0.8772], ["Ir", "2a", 0, 0, 0], ["Pt", "2c", 0, 0, 0.5], ["Pt", "4i", 0.4984, 0, 0.7544]], "relaxed_in": "r²SCAN", "starting_structure": "a calculated one from the Alexandria database"}, "values": {"sites": {"Rh1": {"Vzz_1e21_V_per_m2": 0.69, "asymmetry": 0.92}, "Rh2": {"Vzz_1e21_V_per_m2": -0.58, "asymmetry": 0.12}, "Ir": {"Vzz_1e21_V_per_m2": -1.28, "asymmetry": 0.86, "Vzz_axis": "along c", "isotope": "191Ir", "quadrupole_coupling_size_MHz": 25.2, "highest_NQR_line_MHz": 14.1}, "Pt1": {"Vzz_1e21_V_per_m2": 2.02, "asymmetry": 0.24}, "Pt2": {"Vzz_1e21_V_per_m2": 0.41, "asymmetry": 0.7}}}, "ground_state": {"method": "r²SCAN", "program": "dft", "energy_above_hull_meV_per_atom": 18, "magnetic_order": "none"}, "notes_on_the_results": {"notes": ["At Ir, a coarser mesh of k-points changes the gradient by 8%.", "By Löwdin's projections in the DFT code, Ir's d orbitals hold 7.82 electrons, and dxy + dx²−y² − (dxz + dyz)/2 − dz² is 0.00, with z along the axis of Vzz. These counts move charge from anions to cations, so they compare only between sites with like neighbours, and to about 0.03 electron. A positive imbalance makes Vzz more positive, but uneven p orbitals, which aren't counted, often outweigh it.", "The gradient at Pt1 and Pt2 is what is left of large parts that cancel.", "The gradient at Ir is less sure than the known error says.", "At Rh1, Rh2, Pt1 and Pt2, a coarser mesh of k-points may change the gradient by up to a quarter, or by 0.04 × 10²¹ V/m² where it is small.", "We haven't compared a gradient at Pt1 and Pt2 with measurement, so the known error doesn't cover it.", "Where the asymmetry is near 1, Vzz's sign and axis say little."]}, "run_times": {"this_property": ["r²SCAN single point with electric field gradients (8 atoms, 3,600 k-points): 37 s on 16 vCPUs (Intel Xeon).", "r²SCAN single point with electric field gradients on a coarser k-mesh as a check (8 atoms, 1,728 k-points): 2.6 min on 4 vCPUs (Intel Xeon).", "r²SCAN single point (8 atoms, 810 k-points): 17 s on 16 vCPUs (AMD EPYC).", "Together these used 25 vCPU-minutes."]}}